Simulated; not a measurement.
{"formula": "Y6SbTe3Se2", "space_group": "C2/m", "property": "Mössbauer parameters", "of": {"nucleus": "121Sb"}, "method": {"name": "r²SCAN+rVV10", "program": "dft", "known_error": "In our tests its isomer shifts missed 16 measured ones by 0.5 mm/s on average, and its quadrupole couplings missed 83 measured ones of various elements, three of them Sb's, by 10% in the median."}, "notes": ["The parameters are for atoms at rest. Velocities are for the γ ray of 37.13 keV. The coupling is eQVzz, for the ground level's tabulated quadrupole moment Q of −543 mb (Stone, IAEA, INDC(NDS)-0833, 2021).", "The isomer shift is against InSb, from the density at the nucleus by a straight line that is fitted to the measured shifts of 16 sites. In our tests that line put InSb itself at +0.47 mm/s, and not at zero. How well it ranks similar crystals hasn't been tested.", "Spin–orbit coupling is left out, which can move the gradients at and beside Sb and Te. In our tests it moved some heavy elements' by next to nothing, and Bi's in Bi₂Se₃ by over half."], "caution": "Some of these results are doubtful; see the notes after them.", "values": {"sites": {"Sb": {"isomer_shift_mm_per_s": 1.76, "quadrupole_coupling_mm_per_s": -0.12}}}, "structure": {"cell": {"a": 7.333, "b": 12.699, "c": 7.449, "beta": 109.25}, "sites": [["Y", "4i", 0.2728, 0, 0.7788], ["Y", "8j", 0.2483, 0.1725, 0.2243], ["Sb", "2a", 0, 0, 0], ["Te", "2d", 0, 0.5, 0.5], ["Te", "4h", 0, 0.1627, 0.5], ["Se", "4g", 0, 0.3322, 0]], "relaxed_in": "r²SCAN+rVV10", "starting_structure": "a calculated one from the Alexandria database"}, "ground_state": {"method": "r²SCAN+rVV10", "program": "dft", "energy_above_hull_meV_per_atom": 37, "magnetic_order": "none"}, "notes_on_the_results": {"notes": ["At Sb, a coarser mesh of k-points changes the quadrupole coupling by 0.08 mm/s.", "So its gradient, in 10²¹ V/m², isn't given as a value: Vzz = +0.28 at 46° to its shortest bond (to Y) and η = 0.10.", "By Löwdin's projections, Sb's valence shell holds 1.47 s and 3.99 p electrons, of which the p orbital along the axis of Vzz holds 1.32 electrons, and the two across it 1.33 each on average. These counts move charge from anions to cations, so they compare only between sites with like neighbours, and to about 0.03 electron. In our tests an imbalance of under 0.2 electron followed the gradient poorly. In a few test crystals an s electron was worth about −19 mm/s of shift, and a p electron +1."]}, "run_times": {"this_property": ["r²SCAN+rVV10 single point with electric field gradients, 2 runs (12 atoms): 17 s (256 k-points) and 37 s (576 k-points) on 16 vCPUs (AMD EPYC).", "r²SCAN+rVV10 single point (12 atoms, 256 k-points): 25 s on 16 vCPUs (AMD EPYC).", "Together these used 21 vCPU-minutes."]}}